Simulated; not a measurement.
{"formula": "V4SiC3", "space_group": "P6_3/mmc", "property": "plasma frequency and Fermi velocity", "method": {"name": "r²SCAN", "program": "The DFT code and BoltzTraP2 26.3.1", "known_error": "In our tests on 28 metals, its plasma frequencies missed the measured ones by 13% in the median and were mostly too high, most of all in the magnets Fe and FeSn, at 1.7 and 2.6 times the measured."}, "notes": ["BoltzTraP2 interpolated the bands from 12285 irreducible k-points. The sums over the Fermi surface are at 300 K, without spin–orbit coupling. The plasma frequency is Drude's, unscreened. All electrons are taken to have one mean free path λ, which isn't calculated. Correlations that make electrons heavier are left out."], "caution": "Some of these results are doubtful; see the notes after them.", "values": {"plasma_frequency_eV": 3.71, "rms_fermi_velocity_1e5_m_per_s": 2.71, "resistivity_times_mean_free_path_1e-16_ohm_m2": 10.5, "lowest_plasma_frequency_eV": 3.41, "highest_plasma_frequency_eV": 3.85, "resistivity_times_mean_free_path_along_best_axis_1e-16_ohm_m2": 9.53, "resistivity_times_mean_free_path_along_worst_axis_1e-16_ohm_m2": 13.1}, "structure": {"cell": {"a": 2.926, "c": 21.752}, "sites": [["V", "4e", 0, 0, 0.1608], ["V", "4f", "1/3", "2/3", 0.0562], ["Si", "2c", "1/3", "2/3", 0.25], ["C", "2a", 0, 0, 0], ["C", "4f", "1/3", "2/3", 0.6116]], "relaxed_in": "r²SCAN", "starting_structure": "a calculated one from the Open Quantum Materials Database"}, "ground_state": {"method": "r²SCAN", "program": "dft", "energy_above_hull_meV_per_atom": 66, "magnetic_order": "none"}, "notes_on_the_results": {"notes": ["The plasma frequency is 3.85 eV in the ab plane and 3.41 along c, with a root mean square of 3.71. On their own k-mesh, these sums have 0.72 states per eV and atom at the Fermi level.", "The resistivity times λ is 9.53 × 10⁻¹⁶ Ω m² in the ab plane and 13.1 along c, with a harmonic mean of 10.5.", "These figures aren't quite converged: between the two densest k-meshes that were used, the lowest, the middle and the highest plasma frequency differ by 0.30, 0.00 and 0.00 eV, and their root mean square by 2%."]}, "run_times": {"this_property": ["r²SCAN single point with band energies, 24 runs (16 atoms, 338 k-points): from 9 s (bands at 60 k-points) to 45 s (bands at 1,536 k-points) on 16 vCPUs (AMD EPYC), summing to 11 min.", "BoltzTraP2, band interpolation and Boltzmann transport, 5 runs (16 atoms, 8 bands): from 4 s (60 irreducible k-points) to 26 s (1,760 irreducible k-points) on 4 vCPUs (Intel Xeon), summing to 45 s.", "BoltzTraP2, band interpolation and Boltzmann transport, 2 runs (16 atoms, 8 bands): 2.5 min (4,830 irreducible k-points) and 17 min (12,285 irreducible k-points) on 32 vCPUs.", "Together these used 13 vCPU-hours."]}}